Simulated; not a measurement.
{"formula": "HfZr5C5", "space_group": "C2/m", "property": "plasma frequency and Fermi velocity", "method": {"name": "r²SCAN", "program": "The DFT code and BoltzTraP2 26.3.1", "known_error": "In our tests on 28 metals, its plasma frequencies missed the measured ones by 13% in the median and were mostly too high, most of all in the magnets Fe and FeSn, at 1.7 and 2.6 times the measured."}, "notes": ["BoltzTraP2 interpolated the bands from 1020 irreducible k-points. The sums over the Fermi surface are at 300 K, without spin–orbit coupling. The plasma frequency is Drude's, unscreened. All electrons are taken to have one mean free path λ, which isn't calculated. Correlations that make electrons heavier are left out."], "structure": {"cell": {"a": 10.494, "b": 4.697, "c": 6.662, "beta": 108.48}, "sites": [["Hf", "2a", 0, 0, 0], ["Zr", "2c", 0, 0, 0.5], ["Zr", "4i", 0.3252, 0, 0.6718], ["Zr", "4i", 0.3302, 0, 0.1552], ["C", "2b", 0, 0.5, 0], ["C", "4i", 0.166, 0, 0.3344], ["C", "4i", 0.1669, 0, 0.8331]], "relaxed_in": "r²SCAN", "starting_structure": "a calculated one from the Alexandria database"}, "values": {"plasma_frequency_eV": 3.16, "rms_fermi_velocity_1e5_m_per_s": 4.1, "resistivity_times_mean_free_path_1e-16_ohm_m2": 22.0, "lowest_plasma_frequency_eV": 2.74, "highest_plasma_frequency_eV": 3.64, "resistivity_times_mean_free_path_along_best_axis_1e-16_ohm_m2": 17.7, "resistivity_times_mean_free_path_along_worst_axis_1e-16_ohm_m2": 28.8}, "ground_state": {"method": "r²SCAN", "program": "dft", "energy_above_hull_meV_per_atom": 51, "magnetic_order": "none"}, "notes_on_the_results": {"notes": ["The plasma frequency is 3.64 eV at 10° from a, 3.03 along b and 2.74 at 10° from the normal to the ab plane, with a root mean square of 3.16. On their own k-mesh, these sums have 0.32 states per eV and atom at the Fermi level.", "The resistivity times λ is 17.7 × 10⁻¹⁶ Ω m² at 7° from a, 22.3 along b and 28.8 at 7° from the normal to the ab plane, with a harmonic mean of 22.0."]}, "run_times": {"this_property": ["r²SCAN single point with band energies, 5 runs (11 atoms, 288 k-points): from 10 s (bands at 138 k-points) to 23 s (bands at 1,020 k-points) on 16 vCPUs (AMD EPYC), summing to 78 s.", "BoltzTraP2, band interpolation and Boltzmann transport, 3 runs (11 atoms, 5 bands): from 4 s (138 irreducible k-points) to 6 s (1,020 irreducible k-points) on 4 vCPUs (Intel Xeon), summing to 14 s.", "Together these used 22 vCPU-minutes."]}}